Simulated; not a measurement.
{"formula": "InSbO4", "space_group": "I4_1md", "property": "effective masses", "method": {"name": "r²SCAN without spin–orbit coupling or phonons, as the bare bands' conductivity masses, averaged over each edge's carriers at 300 K", "program": "The DFT code and BoltzTraP2 26.3.1"}, "notes": ["A carrier's mass is the harmonic mean over directions.", "The distance to the next band is the least at one k-point, among the states within 0.1 eV of the edge.", "The remaining notes are on the crystal's structure and ground state.", "The gap of an oxide of Zn, Cd, In or tetravalent Sn in r²SCAN is often half the real one."], "caution": "Some of these results are doubtful; see the notes after them.", "values": {"electron_mass_mₑ": 0.24, "electron_masses_by_direction_mₑ": {"in the ab plane": 0.25, "along c": 0.22}, "electron_density_of_states_mass_mₑ": 0.23, "effective_density_of_conduction_states_at_300_K_per_cm3": 2.8e+18, "conduction_bottom_at": "Γ", "distance_to_the_next_conduction_band_eV": 4.16, "hole_mass_mₑ": 1.8, "hole_masses_by_direction_mₑ": {"in the ab plane": 1.6, "along c": 2.6}, "hole_density_of_states_mass_mₑ": 1.8, "effective_density_of_valence_states_at_300_K_per_cm3": 5.8e+19, "valence_top_at": "Γ", "distance_to_the_next_valence_band_eV": 0.38}, "structure": {"cell": {"a": 6.745, "c": 6.471}, "sites": [["In", "4a", 0, 0, 0], ["Sb", "4a", 0, 0, 0.4865], ["O", "8b", 0, 0.1925, 0.2645], ["O", "8b", 0, 0.1928, 0.7264]], "relaxed_in": "r²SCAN", "starting_structure": "a calculated one from the Open Quantum Materials Database"}, "ground_state": {"method": "r²SCAN", "program": "dft", "energy_above_hull_meV_per_atom": 39, "magnetic_order": "none"}, "notes_on_the_results": {"notes": ["The gap of these bands, 1.15 eV, is well under HSE06's with spin–orbit coupling, 2.21, so a light band's mass is probably too light.", "The remaining notes are on the crystal's structure and ground state.", "The crystal lies 39 meV per atom above another structure of this formula, one from Alexandria in space group P2_1/c."], "on_the_method": {"known_error": "These bands' gap is far from HSE06's, which our tests don't cover, and a light band's mass can then be off by a factor of two or more."}}, "run_times": {"this_property": ["r²SCAN single point with band energies, 4 runs (12 atoms, 4×4×4 k-mesh): from 11 s (bands at 50 k-points) to 25 s (bands at 129 k-points) on 4 vCPUs (AMD EPYC), summing to 67 s.", "r²SCAN single point with band energies, 2 runs (12 atoms, 4×4×4 k-mesh, bands at 320 k-points): 12 to 14 s each on 16 vCPUs (AMD EPYC).", "BoltzTraP2, band interpolation and Boltzmann transport (12 atoms, 4 bands, 270 irreducible k-points): 11 s on 4 vCPUs (Intel Xeon).", "Together these used 12 vCPU-minutes."]}}